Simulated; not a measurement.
{"formula": "C5H6O4", "space_group": "P-1", "property": "refractive index and optical absorption", "method": {"name": "r²SCAN+rVV10 by independent particles, moved to HSE06's gap, without excitons, local fields, phonons or spin–orbit coupling", "program": "dft", "known_error": "In our tests on three crystals of molecules or rare-gas atoms the refractive index was 6 to 9% too high, partly because their relaxed cells are denser than the measured ones."}, "notes": ["Local fields, which are strong in a molecule or a molecular ion, would lower the index most along its bonds, and can halve the birefringence, though they hardly changed a carbonate's.", "The onsets rest on HSE06's gap, which is too narrow in such crystals, and leave out excitons, which lower a real edge and so take back much of that error, or reverse it. In our two tests, that gap lay 0.3 and 0.4 eV above the measured edge of absorption.", "Coordinates of k are in the reciprocal axes of the conventional cell.", "The remaining notes are on the crystal's structure and ground state.", "In a crystal of molecules, the gap in r²SCAN+rVV10 was typically 35 to 45% narrower than by G₀W₀ in our tests."], "caution": "The crystal's structure or ground state is in some doubt; see the notes after the results.", "structure": {"cell": {"a": 5.488, "b": 6.882, "c": 7.816, "alpha": 91.86, "beta": 68.05, "gamma": 80.61}, "sites": [["C", "2i", 0.0894, 0.4383, 0.1813], ["C", "2i", 0.1046, 0.7964, 0.1324], ["C", "2i", 0.166, 0.6241, 0.2316], ["C", "2i", 0.2716, 0.6319, 0.3602], ["C", "2i", 0.3552, 0.8011, 0.425], ["H", "2i", 0.125, 0.5366, 0.7903], ["H", "2i", 0.1359, 0.3202, 0.2598], ["H", "2i", 0.1981, 0.3891, 0.0338], ["H", "2i", 0.2423, 0.9364, 0.9237], ["H", "2i", 0.3086, 0.4986, 0.4238], ["H", "2i", 0.3894, 0.0702, 0.4104], ["O", "2i", 0.1254, 0.1124, 0.8204], ["O", "2i", 0.3073, 0.8271, -0.0124], ["O", "2i", 0.301, 0.9716, 0.3649], ["O", "2i", 0.4721, 0.7765, 0.5332]], "relaxed_in": "r²SCAN+rVV10", "starting_structure": "a measured one from the Crystallography Open Database"}, "values": {"refractive_index_at_long_wavelengths": 1.66, "electronic_permittivity": 2.76, "refractive_index_at_589_nm": 1.69, "refractive_index_at_589_nm_by_polarisation": {"at 54° from a": 1.55, "at 6° from b": 1.63, "at 32° from c": 1.87}, "birefringence_at_long_wavelengths": 0.284, "birefringence_at_589_nm": 0.324, "abbe_number": 31, "onset_of_direct_absorption_at_1_per_μm_eV": 5.18, "onset_above_band_gap_eV": 0.06, "onset_of_direct_absorption_at_10_per_μm_eV": 5.19, "direct_absorption_at_589_nm_per_μm": 0, "efficiency_of_an_ideal_solar_cell_0.5_μm_thick_by_direct_absorption_percent": 0.0}, "ground_state": {"method": "r²SCAN+rVV10", "program": "dft", "energy_above_hull_meV_per_atom": 173, "magnetic_order": "none"}, "notes_on_the_results": {"notes": ["Every transition is moved up by 1.02 eV, which makes the least direct gap 5.18 eV, as in HSE06. The band gap in HSE06 is 5.12 eV, and without phonons nothing is absorbed between the two.", "The transition across r²SCAN+rVV10's least direct gap, at a point near k = (0.52, −0.05, 0.37), is weak: its Kane energy 2|p|²/m is 0.89 eV, as a mean over polarisations. The first transition at that point whose mean Kane energy is 1 eV or more lies 0.05 eV higher. But absorption is strong just above that gap, so the transition across the least direct gap doesn't describe the edge.", "Some polarisation reaches 1 per μm at 5.18 eV, and at 5.40 eV all of them do, a spread of 0.22 eV. The first polarisation lies at 33° from a and the last at 18° from b, 87° apart.", "Up to 12 eV, the mean ε₂, smoothed by 0.1 eV, has peaks of 4.4 at 5.4 eV, 2.6 at 8.3 eV and 2.6 at 10.3 eV.", "The remaining notes are on the crystal's structure and ground state.", "Its volume ends 10% smaller than in the measured structure from which it began. The calculation leaves out thermal and zero-point expansion.", "Learned potentials relaxed some other structures of this formula and put them higher, and DFT didn't calculate them, so one may still be lower."]}, "run_times": {"this_property": ["HSE06 single point with band energies (30 atoms, 24 k-points, bands at 8 k-points): 24 s on 16 vCPUs (Intel Xeon).", "r²SCAN+rVV10 single point with independent-particle optics (30 atoms, 75 k-points, 119 bands, k·p interpolation between the k-points): 16 s on 16 vCPUs (AMD EPYC).", "r²SCAN+rVV10 single point with independent-particle optics (30 atoms, 75 k-points, 1 k-point for the optics, 45 empty bands): 21 s on 16 vCPUs (Intel Xeon).", "Together these used 16 vCPU-minutes."]}}